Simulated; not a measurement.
{"material": "amorphous SiO₂/largely crystalline HfO₂ with an oxide layer of Te, at 10.9×10¹⁴ cations/cm²", "family": "thinner and thicker dipole layers between amorphous silica and largely crystalline hafnia", "design": {"dopant": "Te", "codopant": null, "share": 50, "cations": 12}, "added_cations_1e14_per_cm2": {"Te": 10.88}, "method": "Learned potentials made this structure. NEP89 quenched the two films, and PET-MAD relaxed them, and then, with every mass set to 25 u, melted the middle of the stack at 5000 K, held it at 3200 K for 4.5 ps, cooled it to 1400 K in 9 ps and then to 100 K, and relaxed it. r²SCAN at 500 eV (PAW, Γ point, dipole correction) then relaxed it for up to 12 steps, towards 0.12 eV/Å. Atoms tagged 0 stayed where the potentials put them, and those tagged 2 moved as one body. The undoped stacks' and crystalline oxides' values were calculated beforehand in the DFT code, with the same PAW files. A threshold shift is the vacuum step of a blank, which is the same stack with a layer of HfO₂, less this stack's. The blank's layer has as many cations as this one. What HSE06 adds to the blank is taken from a blank with eight. No cell was tested for whether bonds still join the silica to the hafnia.", "check_against_measurements": "At this dose the method failed its check. With La, Al and Y, mean shifts from the blank were 0.37 V off, where predicting no shift gives 0.29, though the three came out in the measured order. From the stack with no layer, which wasn't the check's zero, they were 0.20 V off. The measured values were interpolated or scaled from other doses, and the other elements and quantities are unchecked at this one. No measured shift was compared for Te.", "limits": "There is no silicon channel, gate metal or fixed charge, and the layer was put at the interface by hand. The potentials have no explicit long-range electrostatics. PET-MAD's energies favour large dipoles more than r²SCAN's do, so it probably exaggerates differences between layers. The slab's free faces can set its gap. The melt's height is fixed by an assumed volume for each oxide, which the added thickness mostly repeats.", "note": "This is one small glass. Its step scatters from glass to glass by 0.6 to 1.2 V, depending on the layer, so only the mean of many is a prediction. A state's shares are as the DFT code divides it among the atoms, and another division would give other shares.", "zero_of_the_shifts": "The blank only adds HfO₂ to HfO₂, which should shift nothing, yet its vacuum step lies 0.41 ± 0.05 V from that of the stack with no layer, for an unknown cause. So the zero of these shifts is unsure by about that much, and those from the blank were mostly more negative than the measured ones.", "threshold_shift_of_all_cells_V": {"mean": -0.941, "standard_error": 0.08, "cells": 128, "mean_from_the_stack_with_no_layer": -0.531}, "r2SCAN": {"vacuum_step_hafnia_less_silica_eV": -0.889, "slab_gap_eV": 3.196, "highest_filled_state_shares": {"O": 0.94, "Si": 0.0, "Hf": 0.05, "Te": 0.01}, "lowest_empty_state_shares": {"O": 0.45, "Si": 0.0, "Hf": 0.04, "Te": 0.5}, "threshold_shift_V": -0.549, "largest_force_left_eV_per_angstrom": 0.101, "dopants": {"Te": {"effective_coordination_number": 3.4, "oxygen_bond_angstrom": 1.944, "share_of_its_oxygens_on_Si": 0.18, "share_of_its_oxygens_on_Hf": 0.45}}, "Si_O_Si_bridges": 45, "oxygens_on_one_Si": 6, "O_O_bonds": 0}, "structure_from_the_learned_potentials": {"cell_angstrom": [10.5, 10.5, 32.0], "elements": "O Si Si O O Si Si O O Si O O O O O O Si Si O O O O O Si O O O O O Si O O Si Si Si O O O O O Si O Si O O Si O Si O O O O O O Si Si Si O Si O Si O O O O O Si Si Si O O O O O Hf O O O O O Hf O Hf O Hf O O O O Hf O O O O O Hf O Hf Hf O Hf O O Hf Hf O O O O Hf O O Hf O O Hf Hf O Hf Hf O Hf Hf O O O Hf O O O O Hf O Hf O O Hf Hf O O O O O O O Te Te O Te O O O O O O Te Te O O Te O O O O O O Te O O O Te O O Te Te Te O O Te O", "tags": "100010010110110111110011000011111010011100101100100110011100101100100111222212212121221211222221122221211212112212211212111111212112211222111111111111111111111111111111111111111111", "positions_angstrom": [[1.188, 4.143, 10.407], [0.858, 0.258, 6.649], [0.683, 7.931, 6.301], [0.767, 7.976, 7.932], [7.685, 2.346, 12.537], [5.648, 7.048, 6.556], [1.409, 3.101, 6.714], [0.79, 5.849, 12.697], [6.904, 7.275, 5.504], [2.695, 2.124, 12.129], [10.492, 9.353, 12.256], [8.52, 2.298, 8.177], [3.796, 1.764, 13.28], [6.011, 0.404, 12.634], [2.857, 6.079, 8.021], [1.624, 0.884, 12.151], [3.031, 9.324, 14.586], [7.198, 0.994, 11.727], [8.84, 7.608, 11.328], [1.839, 9.205, 10.4], [10.346, 3.455, 6.456], [1.143, 9.414, 5.767], [2.387, 3.705, 12.543], [9.325, 9.146, 11.167], [4.306, 6.373, 5.9], [8.108, 4.556, 6.955], [7.948, 8.412, 7.588], [8.141, 2.042, 5.704], [8.24, 10.281, 11.526], [7.753, 2.66, 9.521], [8.276, 5.032, 11.866], [2.614, 6.128, 10.971], [5.595, 7.921, 10.5], [8.178, 8.204, 5.968], [5.734, 9.4, 13.202], [1.36, 10.481, 8.172], [1.685, 6.778, 5.773], [3.029, 2.155, 10.531], [6.329, 9.104, 9.605], [2.39, 9.059, 13.113], [8.206, 0.493, 6.257], [6.148, 6.028, 7.704], [8.772, 3.463, 11.999], [6.993, 0.261, 7.352], [2.714, 8.108, 15.651], [1.521, 9.762, 11.943], [1.627, 2.932, 8.301], [8.802, 3.104, 6.78], [9.897, 9.366, 9.664], [5.395, 8.51, 7.285], [6.852, 3.969, 9.206], [9.02, 2.977, 10.488], [4.403, 7.253, 9.652], [9.749, 0.4, 6.771], [2.838, 5.842, 6.427], [2.413, 3.36, 9.628], [8.068, 6.284, 10.835], [6.505, 6.643, 10.864], [6.639, 9.308, 8.02], [1.596, 1.596, 6.081], [1.731, 4.962, 11.707], [2.412, 4.269, 6.141], [5.202, 8.567, 11.917], [6.829, 1.528, 10.224], [9.667, 7.594, 5.778], [8.064, 9.692, 5.262], [3.422, 5.976, 9.543], [0.899, 9.18, 9.022], [7.376, 5.182, 8.272], [8.416, 5.964, 9.267], [0.922, 9.013, 20.358], [3.712, 4.359, 9.509], [4.547, 6.57, 24.926], [4.217, 8.319, 26.737], [3.069, 10.07, 26.311], [7.026, 4.82, 26.691], [8.858, 3.011, 21.18], [9.47, 8.323, 26.734], [7.069, 10.073, 24.732], [0.983, 3.49, 20.797], [0.405, 1.32, 25.205], [2.316, 1.577, 19.844], [5.662, 4.819, 25.213], [6.335, 10.063, 21.024], [3.072, 3.069, 26.309], [1.774, 4.825, 26.687], [10.345, 7.394, 18.434], [7.075, 6.564, 24.73], [3.016, 2.113, 17.53], [7.506, 10.036, 22.716], [4.545, 3.07, 24.918], [4.543, 10.072, 24.927], [9.796, 6.573, 24.921], [1.772, 1.32, 26.677], [9.47, 4.825, 26.738], [4.624, 8.418, 21.421], [3.158, 7.146, 20.643], [8.325, 6.57, 26.314], [5.66, 1.322, 25.216], [9.468, 1.316, 26.733], [8.323, 3.071, 26.319], [3.538, 4.196, 19.658], [1.819, 3.074, 24.725], [1.963, 3.278, 22.662], [4.729, 4.696, 21.305], [7.075, 3.07, 24.733], [0.776, 1.608, 22.832], [9.795, 3.074, 24.929], [9.082, 10.062, 21.206], [9.976, 1.353, 21.346], [9.789, 10.07, 24.916], [7.028, 8.32, 26.683], [9.807, 4.846, 21.287], [1.819, 10.067, 24.724], [1.824, 6.569, 24.725], [7.376, 3.051, 22.688], [7.219, 6.555, 22.622], [4.214, 1.324, 26.737], [6.428, 6.922, 18.146], [3.072, 6.569, 26.312], [3.157, 5.057, 22.498], [4.883, 1.27, 21.265], [2.077, 6.814, 22.571], [4.833, 6.602, 16.974], [0.594, 4.856, 22.983], [3.404, 8.154, 22.931], [0.41, 4.824, 25.21], [6.13, 3.121, 21.038], [1.776, 8.322, 26.681], [7.656, 0.676, 15.525], [0.766, 6.454, 20.727], [8.323, 10.069, 26.313], [7.026, 1.324, 26.692], [9.832, 8.164, 21.367], [5.978, 8.388, 23.032], [4.216, 4.816, 26.732], [0.409, 8.324, 25.206], [5.658, 8.321, 25.213], [1.086, 4.35, 15.162], [3.72, 2.683, 21.99], [5.899, 4.737, 23.067], [5.967, 1.259, 23.023], [8.418, 8.25, 22.882], [3.72, 10.185, 20.894], [8.412, 4.807, 22.837], [3.258, 6.254, 15.977], [10.259, 5.086, 14.163], [7.056, 8.822, 13.954], [1.707, 7.667, 19.299], [6.654, 8.873, 16.955], [9.06, 9.924, 17.562], [5.695, 6.518, 21.202], [0.489, 8.035, 22.98], [1.391, 10.22, 17.935], [7.742, 8.137, 19.394], [3.366, 0.472, 18.604], [2.018, 3.344, 19.023], [10.329, 6.908, 15.536], [2.155, 5.896, 17.417], [9.92, 6.043, 17.164], [4.62, 9.342, 14.344], [8.678, 6.502, 21.112], [2.577, 0.222, 15.278], [4.835, 3.625, 15.312], [9.018, 4.552, 19.138], [5.031, 1.209, 15.779], [3.353, 2.116, 15.192], [9.999, 1.467, 19.244], [7.323, 3.267, 16.915], [8.035, 6.466, 17.074], [10.382, 0.745, 17.541], [6.313, 5.03, 18.986], [8.526, 1.315, 22.89], [6.853, 9.744, 19.019], [8.008, 9.327, 15.643], [7.45, 3.513, 18.926], [10.021, 3.433, 12.996], [5.035, 1.352, 19.219], [6.449, 2.489, 15.348], [5.29, 8.579, 19.11]]}, "structure_after_r2SCAN": {"cell_angstrom": [10.5, 10.5, 32.0], "elements": "O Si Si O O Si Si O O Si O O O O O O Si Si O O O O O Si O O O O O Si O O Si Si Si O O O O O Si O Si O O Si O Si O O O O O O Si Si Si O Si O Si O O O O O Si Si Si O O O O O Hf O O O O O Hf O Hf O Hf O O O O Hf O O O O O Hf O Hf Hf O Hf O O Hf Hf O O O O Hf O O Hf O O Hf Hf O Hf Hf O Hf Hf O O O Hf O O O O Hf O Hf O O Hf Hf O O O O O O O Te Te O Te O O O O O O Te Te O O Te O O O O O O Te O O O Te O O Te Te Te O O Te O", "tags": "100010010110110111110011000011111010011100101100100110011100101100100111222212212121221211222221122221211212112212211212111111212112211222111111111111111111111111111111111111111111", "positions_angstrom": [[1.173, 4.14, 10.413], [0.858, 0.258, 6.649], [0.683, 7.931, 6.301], [0.767, 7.976, 7.932], [7.714, 2.346, 12.503], [5.648, 7.048, 6.556], [1.409, 3.101, 6.714], [0.791, 5.811, 12.762], [6.904, 7.275, 5.504], [2.708, 2.126, 12.069], [10.513, 9.356, 12.25], [8.52, 2.298, 8.177], [3.836, 1.759, 13.177], [6.014, 0.406, 12.583], [2.857, 6.079, 8.021], [1.592, 0.93, 12.093], [3.043, 9.507, 14.569], [7.217, 0.992, 11.707], [8.861, 7.602, 11.328], [1.848, 9.211, 10.391], [10.346, 3.455, 6.456], [1.143, 9.414, 5.767], [2.406, 3.702, 12.518], [9.34, 9.14, 11.171], [4.306, 6.373, 5.9], [8.108, 4.556, 6.955], [7.948, 8.412, 7.588], [8.141, 2.042, 5.704], [8.26, 10.279, 11.517], [7.758, 2.662, 9.517], [8.307, 5.016, 11.823], [2.557, 6.144, 10.966], [5.598, 7.919, 10.511], [8.178, 8.204, 5.968], [5.738, 9.422, 13.196], [1.36, 10.481, 8.172], [1.685, 6.778, 5.773], [3.039, 2.157, 10.478], [6.334, 9.089, 9.604], [2.427, 9.176, 13.098], [8.206, 0.493, 6.257], [6.148, 6.028, 7.704], [8.812, 3.45, 11.965], [6.993, 0.261, 7.352], [2.632, 8.346, 15.662], [1.525, 9.802, 11.918], [1.627, 2.932, 8.301], [8.802, 3.104, 6.78], [9.903, 9.36, 9.664], [5.395, 8.51, 7.285], [6.852, 3.969, 9.206], [9.047, 2.963, 10.457], [4.394, 7.25, 9.678], [9.749, 0.4, 6.771], [2.838, 5.842, 6.427], [2.404, 3.377, 9.622], [8.081, 6.286, 10.823], [6.517, 6.641, 10.857], [6.639, 9.308, 8.02], [1.596, 1.596, 6.081], [1.704, 4.961, 11.722], [2.412, 4.269, 6.141], [5.203, 8.553, 11.932], [6.843, 1.523, 10.207], [9.667, 7.594, 5.778], [8.064, 9.692, 5.262], [3.395, 5.994, 9.554], [0.899, 9.18, 9.022], [7.376, 5.182, 8.272], [8.423, 5.966, 9.253], [0.574, 9.355, 20.188], [3.698, 4.383, 9.533], [4.23, 6.853, 24.789], [3.9, 8.603, 26.6], [2.752, 10.353, 26.174], [6.709, 5.103, 26.553], [8.607, 3.278, 21.078], [9.153, 8.606, 26.597], [6.752, 10.357, 24.594], [0.796, 3.825, 20.638], [0.088, 1.604, 25.067], [2.229, 1.916, 19.651], [5.344, 5.103, 25.075], [6.073, 10.363, 20.856], [2.754, 3.353, 26.171], [1.457, 5.109, 26.55], [10.176, 7.727, 18.156], [6.758, 6.847, 24.592], [2.88, 2.439, 17.299], [7.198, 10.329, 22.589], [4.228, 3.353, 24.781], [4.226, 10.356, 24.789], [9.479, 6.857, 24.784], [1.455, 1.604, 26.54], [9.152, 5.109, 26.6], [4.317, 8.695, 21.318], [2.835, 7.467, 20.518], [8.008, 6.854, 26.177], [5.343, 1.606, 25.078], [9.15, 1.599, 26.595], [8.006, 3.354, 26.182], [3.341, 4.518, 19.511], [1.502, 3.357, 24.587], [1.704, 3.579, 22.544], [4.449, 4.978, 21.215], [6.758, 3.354, 24.596], [0.511, 1.902, 22.682], [9.478, 3.358, 24.792], [8.751, 10.359, 21.069], [9.692, 1.606, 21.249], [9.472, 10.354, 24.779], [6.711, 8.603, 26.546], [9.528, 5.123, 21.16], [1.502, 10.351, 24.586], [1.507, 6.853, 24.587], [7.093, 3.321, 22.56], [6.93, 6.826, 22.491], [3.897, 1.608, 26.599], [6.321, 7.196, 17.986], [2.754, 6.852, 26.175], [2.856, 5.357, 22.362], [4.576, 1.552, 21.082], [1.758, 7.11, 22.429], [4.726, 6.826, 16.831], [0.305, 5.135, 22.841], [3.108, 8.416, 22.827], [0.093, 5.108, 25.072], [5.874, 3.43, 20.886], [1.459, 8.606, 26.544], [7.595, 0.812, 15.295], [0.456, 6.785, 20.536], [8.006, 10.353, 26.176], [6.708, 1.608, 26.554], [9.492, 8.45, 21.185], [5.676, 8.686, 22.894], [3.899, 5.099, 26.594], [0.092, 8.607, 25.069], [5.34, 8.605, 25.075], [0.891, 4.296, 15.265], [3.459, 2.99, 21.866], [5.606, 5.014, 22.946], [5.66, 1.534, 22.856], [8.104, 8.533, 22.718], [3.46, 10.448, 20.802], [8.119, 5.081, 22.706], [3.112, 6.498, 15.944], [10.173, 5.056, 14.165], [7.062, 8.84, 13.929], [1.44, 8.045, 19.169], [6.596, 9.076, 16.822], [8.917, 10.289, 17.472], [5.415, 6.791, 21.068], [0.167, 8.318, 22.806], [1.192, 10.654, 17.775], [7.585, 8.444, 19.307], [3.173, 0.824, 18.312], [1.817, 3.679, 18.91], [10.283, 6.905, 15.387], [2.033, 6.176, 17.399], [9.804, 6.234, 17.083], [4.632, 9.432, 14.349], [8.376, 6.753, 20.98], [2.609, 0.421, 15.224], [4.831, 3.81, 15.043], [8.794, 4.791, 19.043], [4.997, 1.455, 15.737], [3.345, 2.321, 15.032], [9.831, 1.804, 19.163], [7.2, 3.451, 16.811], [7.948, 6.687, 16.925], [10.158, 1.155, 17.436], [6.152, 5.301, 18.788], [8.243, 1.59, 22.795], [6.631, 10.016, 18.923], [7.991, 9.508, 15.575], [7.23, 3.762, 18.815], [10.068, 3.416, 12.947], [4.84, 1.596, 19.047], [6.416, 2.68, 15.213], [5.12, 8.824, 18.94]]}, "run_times": ["melt and quench of 2 cells with the learned potential PET-MAD, 64 runs (180 atoms): 2,871 to 10,060 s each on 4 vCPUs (AMD EPYC, Intel Xeon).", "r²SCAN relaxation, 128 runs (180 atoms): 181 to 1,734 s each on 16 vCPUs (AMD EPYC, Intel Xeon).", "HSE06 single point, 4 runs (180 atoms): 1,315 to 2,470 s each on 16 vCPUs (Intel Xeon)."]}